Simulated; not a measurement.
{"formula": "InMoO4", "space_group": "P2_1/c", "property": "lattice thermal conductivity", "of": {"temperature_K": 300}, "method": {"name": "the phonons' Boltzmann equation with three-phonon, four-phonon and isotope scattering but none by spins, and wave-like tunnelling between branches, on forces from r²SCAN+U", "program": "The DFT code, phono3py 4.13 and FourPhonon 1.3, with our own scripts for the force constants", "known_error": "In our test of r²SCAN near 300 K on 44 crystals that are bonded in three dimensions, it lay typically 13% above single crystals' measured values and 50% above polycrystals', and one in ten was off by a factor of 2. None of those was a metal or a magnet, or held hydrogen."}, "notes": ["The crystal is taken as perfectly ordered, and any mixing of its elements on one kind of site, as in a solid solution, would usually lower the conductivity, and greatly if their masses differ widely.", "The conductivity is a mean over directions, for the perfect lattice as it is at 0 K, whether or not that survives to this temperature.", "The force constants were fitted to the forces in 70 randomly displaced supercells, with Born charges found by perturbation theory with PBEsol+U, on the crystal as relaxed in that, with a U of 4.38 eV on Mo.", "The forces are those of the ferromagnetic state that was calculated, at 0 K. Heat that the spins carry is left out, and so is their scattering of phonons. That scattering would lower the lattice's part, above all where the spins are disordered. In our test at 300 K, MnF₂, MnO and MnTe, and NiO and Fe₂O₃ with a U, came out at 0.7 to 1.4 times their measured conductivities, but Cr₂O₃ at 3.4 times.", "The strongest bonds set the cubic forces' share, which says little of a loosely held atom.", "The carriers' medians are weighted by the heat that each mode carries, and that of the free path needn't be the product of the other two. These medians follow whichever modes still carry the heat, so more scattering can raise them.", "Branches are counted from the lowest at each wavevector.", "The phonons' mesh has 225 wavevectors, and a listed mode's share of the heat is that of all its equivalent wavevectors together. The modes nearest Γ also stand for the longer waves that the mesh misses, so their shares, and those of the lowest frequencies, depend on the mesh.", "Tunnelling between branches is in the conductivity, and is left out of the shares of the heat and of the medians.", "The heat capacity and the diffusivity too are the vibrations' alone.", "Wavevectors q are in the reciprocal axes of the conventional cell.", "The remaining notes are on the crystal's structure and ground state.", "The gap in r²SCAN+U may be too narrow, but a U on Mo or W can also open a gap in a crystal that is really a metal.", "r²SCAN+U can choose the wrong magnetic order, or give one to a crystal that really has none.", "A U can give moments to a compound with one d electron that really has none, as it does the metal SrVO₃, and VO₂, whose ions really pair."], "caution": "The crystal's structure or ground state is in some doubt; see the notes after the results.", "values": {"conductivity_W_per_m_K": 5.6, "conductivity_by_axis_W_per_m_K": {"a": 4.2, "b": 6.8, "c": 6.0}, "isotopically_pure_conductivity_W_per_m_K": 5.7, "conductivity_in_100_nm_grains_W_per_m_K": 4.0, "conductivity_by_axis_within_one_100_nm_grain_W_per_m_K": {"a": 3.1, "b": 4.8, "c": 4.0}, "frequency_below_which_heat_is_carried_in_100_nm_grains_cm-1": {"50%": 78, "90%": 250}, "percent_of_heat_by_the_lowest_three_branches_in_100_nm_grains": 54, "lattice_thermal_diffusivity_mm2_per_s": 2.1, "isochoric_heat_capacity_MJ_per_m3_K": 2.63, "heat_carriers": {"median_free_path_nm": 32, "median_speed_km_per_s": 2.8, "median_lifetime_ps": 9.3, "percent_of_heat_capacity_that_carries_half_the_heat": 0.87}, "frequency_below_which_heat_is_carried_cm-1": {"50%": 65, "90%": 192}, "percent_of_heat_by_frequency_cm-1": {"0 to 50": 36, "50 to 100": 38, "100 to 150": 11, "150 to 200": 5, "200 to 250": 3, "250 to 300": 2, "over 300": 5}, "percent_of_heat_by_branch": {"1": 27, "2": 26, "3": 14, "4": 5, "5": 5, "6": 2, "7 to 72": 22}, "modes_that_carry_the_most_heat": [{"branch": 2, "at": "q = (0, 0, 1/5)", "equivalent_wavevectors": 2, "frequency_cm-1": 33, "speed_km_per_s": 3.6, "lifetime_ps": 54, "percent_of_heat": 3.4}, {"branch": 2, "at": "q = (0, 1/9, 0)", "equivalent_wavevectors": 2, "frequency_cm-1": 27, "speed_km_per_s": 3.8, "lifetime_ps": 67, "percent_of_heat": 3.3}, {"branch": 2, "at": "q = (0, 1/9, 1/5)", "equivalent_wavevectors": 4, "frequency_cm-1": 42, "speed_km_per_s": 3.5, "lifetime_ps": 34, "percent_of_heat": 3.1}, {"branch": 3, "at": "q = (0, 1/9, 0)", "equivalent_wavevectors": 2, "frequency_cm-1": 47, "speed_km_per_s": 6.3, "lifetime_ps": 22, "percent_of_heat": 3.1}, {"branch": 1, "at": "q = (0, 0, 1/5)", "equivalent_wavevectors": 2, "frequency_cm-1": 25, "speed_km_per_s": 2.7, "lifetime_ps": 85, "percent_of_heat": 3.1}, {"branch": 1, "at": "q = (0, 1/9, 1/5)", "equivalent_wavevectors": 4, "frequency_cm-1": 32, "speed_km_per_s": 2.9, "lifetime_ps": 43, "percent_of_heat": 2.8}, {"branch": 1, "at": "q = (1/5, 0, 0)", "equivalent_wavevectors": 2, "frequency_cm-1": 25, "speed_km_per_s": 2.7, "lifetime_ps": 76, "percent_of_heat": 2.7}, {"branch": 1, "at": "q = (0, 1/9, 0)", "equivalent_wavevectors": 2, "frequency_cm-1": 22, "speed_km_per_s": 3.1, "lifetime_ps": 77, "percent_of_heat": 2.7}], "heat_capacity_weighted_anharmonic_linewidth_percent_of_frequency": 1.7, "cubic_forces_at_classical_thermal_displacements_percent_of_harmonic": 15, "four_phonon_percent_of_heat_carrying_phonons_scattering": 5, "tunnelling_percent_of_conductivity": 8}, "structure": {"cell": {"a": 7.453, "b": 5.256, "c": 7.497, "beta": 101.06}, "sites": [["In", "4e", 0.1613, 0.2385, 0.3469], ["Mo", "4e", 0.3291, 0.748, 0.6679], ["O", "4e", 0.1026, 0.5738, 0.1884], ["O", "4e", 0.1954, 0.0547, 0.091], ["O", "4e", 0.3103, 0.6071, 0.9275], ["O", "4e", 0.4429, 0.1006, 0.7916]], "relaxed_in": "r²SCAN+U (U = 2.7 eV on Mo)", "starting_structure": "a calculated one from the Alexandria database"}, "ground_state": {"method": "r²SCAN+U", "program": "dft", "energy_above_hull_meV_per_atom": 26, "magnetic_order": "ferromagnetic"}, "notes_on_the_results": {"notes": ["The conductivity would be 5% higher without four-phonon scattering, and unchanged in the relaxation-time approximation.", "Our own correction for the longest sound waves, which phono3py's mesh samples poorly, gives 15% of the conductivity.", "The grains' walls are taken to scatter every phonon. The conductivity in grains includes 0.47 W/(m K) of tunnelling, which was calculated again with the walls' scattering added to the modes' widths. The values by axis within one grain include tunnelling.", "Tunnelling isn't calculated again for the mean values without four-phonon scattering and with one isotope of each element, but is held at 0.46 W/(m K).", "By the fitted force constants, the lowest optical mode at Γ is 66 cm⁻¹, moving the atoms mostly along a, with 62% of its kinetic energy on In and 30% on Mo; and the lowest mode of the waves that double the cell, at q = (0, 0, 1/2), is 54 cm⁻¹, moving the atoms mostly along a, with 54% of its kinetic energy on In, 32% on Mo and 14% on O. A mode can be low because its atoms are heavy, so these shares needn't show which atom is held most loosely.", "A separate calculation of its harmonic spectrum, by frozen waves, found no imaginary mode at its own wavevectors.", "The remaining notes are on the crystal's structure and ground state.", "Another structure of this formula, one from Alexandria in space group Cmmm, lies 18 meV per atom below the crystal."]}, "run_times": {"this_property": ["Drawing of randomly displaced supercells: 3 s on 4 vCPUs (Intel Xeon).", "r²SCAN+U single point, 74 runs (spin-polarised): from 25 s (72 atoms, 2×2×2 k-mesh) to 2.5 min (120 atoms, 12 k-points) on 16 vCPUs, summing to 78 min.", "PBEsol+U single point, 4 runs (24 atoms, spin-polarised): from 10 s (16 k-points, light settings) to 36 s (32 k-points) on 4 vCPUs (Intel Xeon), summing to 74 s.", "PBEsol+U single point (24 atoms, 128 k-points, spin-polarised): 24 s on 16 vCPUs (Intel Xeon).", "PBEsol+U search for the lowest filling of the orbitals, 2 runs (24 atoms, 12 k-points, spin-polarised, light settings): 12 s to 2.4 min each on 4 vCPUs (Intel Xeon).", "PBEsol+U relaxation (24 atoms, 32 k-points, spin-polarised, 8 steps): 14 s on 16 vCPUs (AMD EPYC).", "PBEsol+U single point with band energies, 3 runs (24 atoms, 128 k-points, spin-polarised): from 15 s (bands at 11 k-points) to 25 s (bands at 104 k-points) on 16 vCPUs (AMD EPYC), summing to 57 s.", "PBEsol+U DFPT permittivity and Born charges with their ground state (24 atoms, 90 k-points, further k-points of its own for the field's response, spin-polarised): 2.1 min on 16 vCPUs (AMD EPYC).", "phono3py and FourPhonon, phonon Boltzmann transport with three-phonon scattering and randomly sampled four-phonon processes, after a fit of force constants to given forces (24 atoms, 225 three-phonon q-points): 7.3 min on 16 vCPUs (AMD EPYC).", "Together these used 24 vCPU-hours."]}}